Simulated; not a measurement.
{"formula": "Li3Ce3HfS8", "space_group": "R-3m", "property": "band gap", "method": {"name": "HSE06, without phonons or spin–orbit coupling", "program": "dft", "known_error": "We have no test on such magnets, and in our tests on 44 magnetic insulators of 3d metals HSE06 missed the measured gap by 0.7 eV on average."}, "notes": ["Whether the gap is direct is judged in the zone of the magnetic cell, which is twice as large as the crystal's primitive cell and folds its bands.", "Spin–orbit coupling, which is left out, splits a partly filled f shell, and may change this gap markedly.", "The remaining notes are on the crystal's structure and ground state.", "r²SCAN leaves the 4f electron of trivalent Ce at the Fermi level, which can make an insulator a metal. A partly filled 4f shell has several states in r²SCAN, and a calculation can end in one that is up to 0.1 eV per atom above the lowest.", "r²SCAN can choose the wrong magnetic order, or give one to a crystal that really has none."], "caution": "The crystal's structure or ground state is in some doubt; see the notes after the results.", "structure": {"cell": {"a": 8.089, "c": 18.316}, "sites": [["Li", "9d", 0.5, 0, 0.5], ["Ce", "9e", 0.5, 0, 0], ["Hf", "3a", 0, 0, 0], ["S", "6c", 0, 0, 0.2478], ["S", "18h", 0.1506, 0.8494, 0.0804]], "relaxed_in": "r²SCAN", "starting_structure": "a calculated one from the Alexandria database"}, "values": {"band_gap_eV": 2.5, "gap_type": "indirect", "least_direct_gap_eV": 2.54, "band_gap_with_spin_orbit_eV": null}, "ground_state": {"method": "r²SCAN", "program": "dft", "energy_above_hull_meV_per_atom": 47, "band_gap_eV": 0.51, "band_gap_with_spin_orbit_eV": 0.47, "magnetic_order": "antiferromagnetic", "kind_of_order_is_decided_in_this_method": false}, "notes_on_the_results": {"notes": ["HSE06 with spin–orbit coupling isn't set up here for magnets. The change that the coupling makes in r²SCAN would leave a gap of 2.46 eV, but what it does to this partly filled shell there needn't hold in HSE06.", "The remaining notes are on the crystal's structure and ground state.", "The magnetic order is undecided, since the lowest states are too close to rank with confidence.", "The magnetic order is in doubt, since the runs that ranked the orders may have filled the orbitals differently."]}, "run_times": {"this_property": ["HSE06 single point with band energies (30 atoms, 15 k-points, bands at 5 k-points, spin-polarised): 36 min on 32 vCPUs (Intel Xeon)."]}}